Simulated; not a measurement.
{"fragment": "SiH3OH", "formula": "SiH4O", "face": "Mo(111)", "about": "Part of a network of reactions for the thermal atomic layer deposition of Mo on itself. The slab was cut from the crystal at rev-vdW-DF2's lattice (a = 3.149 Å), and is 9.7 Å thick, with its lowest 50% of atoms held. In rev-vdW-DF2 its surface energy is 8% above that of the lowest face that was tried, (110). In rev-vdW-DF2's tests of this slab with Cl, CO and an adatom, a finer k-mesh than the energies' moved an energy of adsorption by up to 0.03 eV (1.5%), a wider cell (where the site was the same) by 0.010 eV (0.6%), and more held layers by 0.06 eV (3.7%), where the percentages are of those energies' mean size.", "method": "Plane-wave PAW DFT. rev-vdW-DF2 made the structures and vibrations, from starts that learned potentials proposed, and r²SCAN+rVV10, optB88-vdW and RPBE are single points on those structures. optB88-vdW is close kin to rev-vdW-DF2, so their agreement shows little, and RPBE has no dispersion, so it binds large fragments too weakly. A star marks what is adsorbed. Each fragment is alone in its cell on a clean face, where a film that grows is crowded and rough. Energies are electronic, with no zero-point energy unless they say so. The slab is Mo84, with its lowest 42 atoms held, in a cell of 1.20 nm² by 27.5 Å, with a dipole correction. Its k-mesh is 2×2 shifted for structures and 3×3 shifted for energies, which are extrapolated from a Gaussian smearing of 0.2 eV. Each energy had a search for lower electronic states. rev-vdW-DF2's also tested for a magnet, and the other methods have spin only where it found one. Free molecules and solids were relaxed in rev-vdW-DF2 too, in cells and meshes of their own, and each method has one cutoff for them and the slab. Atoms count as bonded within 1.22 times the sum of their covalent radii plus 0.1 Å, and hollows of different stacking aren't told apart. Wavenumbers are with the slab held still, so by the reduced mass the stretch of a bond to one of its atoms is too low, by up to about half where that atom is much the lighter.", "search": "The learned potential PET-MAD relaxed 40 starts, which were made by bringing the free molecule down onto the face, and as that could put its centre on the slab, 24 more that were docked. It then tried 16 changes to the lowest. Another learned potential relaxed 96 more starts. DFT relaxed 2 of the proposed structures.", "known_errors": ["Against 9 binding energies of H, O and small molecules on Ru, Rh and Ir, derived from measurements, the mean absolute error was 0.33 eV (29% of the mean size) in rev-vdW-DF2, 0.49 (43%) in r²SCAN+rVV10, 0.33 (29%) in optB88-vdW and 0.29 (25%) in RPBE. In rev-vdW-DF2, all of them were too strong. RPBE's error is mostly that of NH₃ and two alkanes, which it binds too weakly or not at all. In rev-vdW-DF2, 7 differences between them of over 0.2 eV (0.61 on average) were 25% off, and 100% had the right sign. So rev-vdW-DF2 missed our pass mark (0.2 eV and 25%, with differences under 50% off and 85% right in sign). Trends between faces are barely tested. No measured case had a halogen, a precursor or a large ligand, or was on Mo or a compound.", "A random 75 early fragments were searched again, about three times as hard and from another seed. In rev-vdW-DF2 that found a state over 0.1 eV lower (3% of a mean formation energy) in 6 of them, by at most 0.8 eV. The larger ones among them had had about 50 to 65 starts on PET-MAD, where later ones have 112."], "first_starts_that_became_something_else_on_PET-MAD": {"SiH2OH* + H*": 25, "SiHOH* + 2 H*": 4, "SiOH* + 3 H*": 2}, "adsorption_energy_eV": {"reaction": "SiH3OH(g) → SiH3OH*", "rev-vdW-DF2": -1.82, "r²SCAN+rVV10": -2.08, "optB88-vdW": -1.75, "RPBE": -1.09, "range": "0.99 eV, 59% of their mean size (0.33 eV without RPBE)", "signs": "agree"}, "formation_energy_eV": {"reaction": "H2O(g) + SiH4(g) → SiH3OH* + H2(g)", "rev-vdW-DF2": -2.45, "r²SCAN+rVV10": -2.75, "optB88-vdW": -2.43, "RPBE": -1.59, "range": "1.16 eV, 50% of their mean size (0.32 eV without RPBE)", "signs": "agree"}, "desorption": {"about": "Whole, by detailed balance with an ideal gas, assuming that every collision sticks with no barrier, on 15 sites a nm². It may react sooner. The adsorbate's atoms vibrate harmonically on a rigid slab, with imaginary modes and those under 50 cm⁻¹ raised to that, which understates the entropy of what is loosely bound.", "°C": [200, 300, 400], "rev-vdW-DF2_zero_point_change_on_adsorbing_eV": -0.07, "free_energy_of_adsorption_at_10_Pa_eV": {"rev-vdW-DF2": [-0.63, -0.38, -0.13], "r²SCAN+rVV10": [-0.89, -0.64, -0.39], "optB88-vdW": [-0.57, -0.31, -0.06], "RPBE": [0.1, 0.35, 0.6]}, "log10_rate_constant_per_s": {"rev-vdW-DF2": [-2.7, 0.7, 3.0], "r²SCAN+rVV10": [-5.5, -1.6, 1.1], "optB88-vdW": [-2.0, 1.3, 3.5], "RPBE": [5.1, 7.1, 8.5], "range": [10.6, 8.7, 7.4], "range_without_RPBE": [3.5, 2.9, 2.4]}}, "in_rev-vdW-DF2": {"bonded": "O to 1 Mo; Si to 3 Mo; H to 1 Mo (×2)", "bonds_to_the_slab_Å": {"O1–Mo(s)": [2.25], "Si3–Mo(s)": [2.5, 2.85, 2.92], "H5–Mo(s)": [1.87], "H6–Mo(s)": [1.86]}, "own_bonds_Å": {"O1–H2": 0.97, "O1–Si3": 1.76, "Si3–H4": 1.5, "Si3–H5": 1.8, "Si3–H6": 1.81}, "bader_charge_e": -0.73, "bader_charges_e": {"O1": -1.37, "H2": 0.58, "Si3": 1.73, "H4": -0.64, "H5": -0.53, "H6": -0.51}, "work_function_eV": {"clean": 4.27, "with_it": 4.1}, "d_band_centre_of_the_bonded_atoms_when_clean_eV": -0.12, "largest_move_of_a_slab_atom_Å": 0.11, "wavenumbers_cm-1": "82 126 137 181 266 291 329 535 613 675 694 870 906 919 1403 1433 2097 3654", "poses_and_their_eV_above_it_on_the_structures_mesh": [["O to 1 Mo; Si to 3 Mo; H to 1 Mo (×2)", 0.0], ["Si to 4 Mo; H to 1 Mo (×3)", 0.24]], "structure_Å": "O1 0.00 0.00 2.06; H2 0.52 -0.15 2.87; Si3 -0.55 1.63 1.68; H4 -0.79 2.30 3.00; H5 1.08 2.38 1.72; H6 -2.31 1.16 1.73; Mo(s) 0.42 -1.03 0.10; Mo(s) -0.42 1.40 -0.81; Mo(s) 1.26 3.27 0.09; Mo(s) -2.92 1.82 0.10"}, "run_times": ["a search for a fragment's poses with the learned potential PET-MAD (90 atoms): 374 s on 16 vCPUs (AMD EPYC).", "relaxations with a learned potential, and not DFT (90 atoms): 15 s on one shared H100.", "rev-vdW-DF2 relaxation of a slab, 3 runs (84 to 90 atoms): 71 to 179 s each on 16 vCPUs (AMD EPYC, Intel Xeon).", "rev-vdW-DF2 single point on a slab, with a search for lower electronic states, 3 runs (84 to 90 atoms): 73 to 595 s each on 16 vCPUs (AMD EPYC, Intel Xeon).", "r²SCAN+rVV10 single point on a slab, with a search for lower electronic states, 2 runs (84 to 90 atoms): 191 to 220 s each on 16 vCPUs (AMD EPYC).", "optB88-vdW single point on a slab, with a search for lower electronic states, 2 runs (84 to 90 atoms): 70 to 94 s each on 16 vCPUs (AMD EPYC).", "RPBE single point on a slab, with a search for lower electronic states, 2 runs (84 to 90 atoms): 80 to 84 s each on 16 vCPUs (AMD EPYC).", "rev-vdW-DF2 force constants of an adsorbate by finite differences in the DFT code (90 atoms): 683 s on 16 vCPUs (AMD EPYC)."]}